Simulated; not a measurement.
{"formula": "Ba3Si3ON5Cl", "space_group": "Cc", "property": "effective masses", "method": {"name": "r²SCAN without spin–orbit coupling or phonons, as the bare bands' conductivity masses, averaged over each edge's carriers at 300 K", "program": "The DFT code and BoltzTraP2 26.3.1", "known_error": "In our tests against HSE06 with spin–orbit coupling, r²SCAN's mean masses were 8% off for the electrons of 12 semiconductors and 13% off for the holes of nine, which were mostly too light."}, "notes": ["A carrier's mass is the harmonic mean over directions.", "The distance to the next band is the least at one k-point, among the states within 0.1 eV of the edge.", "The remaining notes are on the crystal's structure and ground state.", "The gap in r²SCAN is typically 20 to 30% too narrow, by our tests."], "structure": {"cell": {"a": 9.458, "b": 16.748, "c": 5.482, "beta": 91.95}, "sites": [["Ba", "4a", 0, 0.0762, 0], ["Ba", "4a", 0.0546, 0.4011, 0.4822], ["Ba", "4a", 0.3195, 0.1884, 0.4921], ["Si", "4a", 0.1515, 0.2661, -0.0006], ["Si", "4a", 0.2581, 0.4385, 0.9899], ["Si", "4a", 0.4637, 0.2976, 0.9837], ["O", "4a", 0.0691, 0.2238, 0.7417], ["N", "4a", 0.0645, 0.2256, 0.2394], ["N", "4a", 0.1244, 0.3667, 0.9763], ["N", "4a", 0.2407, 0.4983, 0.2425], ["N", "4a", 0.3227, 0.2342, 0.9975], ["N", "4a", 0.4266, 0.3968, 0.9982], ["Cl", "4a", 0.2787, 0.0333, 0.7395]], "relaxed_in": "r²SCAN", "starting_structure": "a calculated one from the Alexandria database"}, "values": {"electron_mass_mₑ": 0.67, "electron_masses_by_direction_mₑ": {"normal to the bc plane": 0.6, "along b": 0.64, "along c": 0.79}, "electron_density_of_states_mass_mₑ": 0.64, "effective_density_of_conduction_states_at_300_K_per_cm3": 1.3e+19, "conduction_bottom_at": "Γ", "distance_to_the_next_conduction_band_eV": 0.83, "hole_mass_mₑ": 1.0, "hole_masses_by_direction_mₑ": {"along c": 0.42, "along b": 2.3, "normal to the bc plane": 7.6}, "hole_density_of_states_mass_mₑ": 1.7, "effective_density_of_valence_states_at_300_K_per_cm3": 5.6e+19, "valence_top_at": "Γ", "distance_to_the_next_valence_band_eV": 0.22}, "ground_state": {"method": "r²SCAN", "program": "dft", "energy_above_hull_meV_per_atom": 35, "magnetic_order": "none"}, "run_times": {"this_property": ["r²SCAN single point with band energies, 5 runs (26 atoms, 24 k-points): from 35 s (bands at 42 k-points) to 3.2 min (bands at 320 k-points) on 16 vCPUs (Intel Xeon), summing to 6.7 min.", "BoltzTraP2, band interpolation and Boltzmann transport (26 atoms, 4 bands, 473 irreducible k-points): 3 s on 4 vCPUs (Intel Xeon).", "Together these used 1.8 vCPU-hours."]}}